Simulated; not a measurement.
{"formula": "ZnMnSeS", "space_group": "R3m", "property": "magnetic ground state among collinear orders", "method": {"name": "r²SCAN", "program": "dft", "known_error": "On insulators without a U in our tests, it told rightly whether a magnet has a net moment or is an antiferromagnet in 124 of 135, missed measured ordered moments by 0.4 μB on average, and gave an order to 9 of 22 that really have none. Its competing phases and elements may have used any of our builds. Put on one zero, their energies agreed within 0.13 meV per atom in nine of ten, but about one magnetic run in fifty ended in another state."}, "notes": ["The moments are spins alone, and a site's is that within a sphere whose radius is about 0.4 of its atom's shortest bond."], "caution": "Some of these results are doubtful; see the notes after them.", "values": {"magnetic_order": "antiferromagnetic", "kind_of_order_is_decided_in_this_method": true, "net_moment_μB_per_formula_unit": 0.0, "site_moments_μB": {"Mn": [4.17, -4.17]}, "list_of_orders": [{"order": "spins opposed in 2/3 of the Mn–Mn pairs at 4.00 Å, 1/3 at 6.90 Å and 1/3 at 6.93 Å", "energy_meV_per_magnetic_atom": -94}, {"order": "the ground state's order (spins opposed in 2/3 of the Mn–Mn pairs at 4.00 Å, 1/3 at 6.90 Å and 2/3 at 6.93 Å)", "energy_meV_per_magnetic_atom": -93}, {"order": "spins opposed in 2/3 of the Mn–Mn pairs at 4.00 Å, 2/3 at 6.90 Å and 1/3 at 6.93 Å", "energy_meV_per_magnetic_atom": -91}, {"order": "spins opposed in 2/3 of the Mn–Mn pairs at 4.00 Å, 2/3 at 6.90 Å and 2/3 at 6.93 Å", "energy_meV_per_magnetic_atom": -88}, {"order": "parallel spins", "energy_meV_per_magnetic_atom": 0}]}, "structure": {"cell": {"a": 3.969, "c": 19.498}, "sites": [["Zn", "3a", 0, 0, 0], ["Mn", "3a", 0, 0, 0.4921], ["Se", "3a", 0, 0, 0.6227], ["S", "3a", 0, 0, 0.12]], "relaxed_in": "r²SCAN", "starting_structure": "a calculated one from the Alexandria database"}, "ground_state": {"method": "r²SCAN", "program": "dft", "energy_above_hull_meV_per_atom": 18}, "notes_on_the_results": {"notes": ["By their coarse meshes of k-points, the list's energies can be several meV off.", "Spins are opposed in 2/3 of the Mn–Mn pairs at 3.97 Å. The spins form alternating (101) layers, 3.4 Å apart.", "This is the lowest state found from six collinear starts. The list's distances and energies, per Mn, are from rougher runs with fewer k-points, on the structure relaxed from parallel spins. With the two compared states relaxed and with the full k-points, this state lies 100 meV per Mn below parallel spins. The order that is lowest in the list ends 0.1 meV per Mn above this one. The list leaves out further states, from −6.8 up.", "By our own fit to the orders' energies, the Mn–Mn pairs at 4.00 Å favour opposed spins, yet this order has 1/3 of them parallel. So a non-collinear order, which this search leaves out, may be lower.", "In its magnetic order, a distortion strains the crystal by up to 0.4%, which is averaged out in the structure that is given. Before that averaging, Mn has 3 S (1 at 2.39 and 2 at 2.42 Å).", "Without a U, the gap in r²SCAN of a compound with moments on an open d shell can be several times too narrow."]}}